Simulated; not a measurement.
{"film": "amorphous In₂O₃", "defect": "a proton", "series": "Protons in whole cells of amorphous In–Ga–Zn oxides, from film to film", "method": "Plane-wave PAW DFT in our DFT code, at the one k-point (¼, ¼, ¼) and at the film's own fixed lattice. r²SCAN found the structures, with the middle of a smooth cutoff at 330 eV in the searches and then at 540 eV. HSE06, DD-PBE0 and HISS are single points at those structures, at 510 eV. DD-PBE0 has 1/ε∞ = 0.243 of exact exchange, by the film's calculated ε∞, and HISS is a double range-separated hybrid. An even number of electrons was relaxed without spin, and then tested for a lower magnetic state in r²SCAN, but not in the hybrids. \"HSE06, relaxed\" has each structure converged again in HSE06. The search alone was at the k-point (½, ½, ½). A site is named by the metals about its O in the perfect film. The proton was relaxed from three starts on every O, and from more on the lower ones, with no anneal of the film. The hydride was relaxed in holes throughout the cell, and again about the lowest. A minimum or a hop wasn't kept if its atoms that move over 0.5 Å are 20 or more, and form a chain across the cell, and so join their own images. A glass can relax for good when it's disturbed. So at low or limiting minima the defect was undone and the film relaxed, and any gain of over 0.05 eV was added back there, and at each minimum that is nearer to that film than to the first. That test can miss a gain, so a low site may still owe some of its depth to one. It can also find a gain that a form hadn't taken, which puts that form too high. At −1, H was also searched throughout the cell as a hydroxyl beside two electrons that metals trap, mostly by drawing two metals together as the O between them made way. That search was at (¼, ¼, ¼), and passed over any form whose undoing left the glass itself lower. Each such form has its own correction for images. It had no hops, so how fast it arises is unknown. Hops between those minima were then tried in rounds, the likeliest to carry the flow first, by nudged elastic bands or from guessed saddles, and each saddle was converged and relaxed down both sides. It gets the lesser of their gains, and lies no lower than either. A converged elastic band also joins its own ends, at its top, and a low one that failed to was run longer, with twice the images. A band can step over a narrow saddle or a gain, or pass through a minimum or a hop that spans the cell, and so may join its ends too low. The search paired only minima whose O lie within 3.5 Å in the perfect film, and tried at most two hops between two O. But the film can shift two O together, so a last stage also allowed pairs whose O lie further apart, and any hop that was guessed to be low. It tried those that were likely to lower the way across, in up to six rounds. The long-range barrier is the top of the lowest way that was found from a site to its own periodic image, over the cell's lowest site, without the zero-point energy. The diffusivity D is that of one defect in equilibrium on the whole periodic network, as the mean of three axes. The search aims at the lowest way in any direction, so D is often that of one channel, which repeats from cell to cell. Rates are from harmonic transition-state theory with quantum modes and no thermal expansion, times Skodje and Truhlar's tunnelling factor for a parabolic barrier. A prefactor is one saddle's rate divided by exp(−barrier/kT), so it includes the zero-point energy, which the barrier leaves out. Every method's rate has r²SCAN's prefactor, in which any other mode within 15 cm⁻¹ of zero counts as 15. The modes are the whole cell's, at the search's settings. A site's share of the time includes its vibrations' free energy, and a rate from the lowest site counts only for that site's share. Only the sites and saddles that matter most were converged at 540 eV, and have their own hybrids and modes. The rest keep the search's energies, moved as those moved on average, though a hybrid can reorder them by a few tenths of an eV. A linear fit of ours, of the hybrids' energies to interatomic distances, then picked any further minima of charge +1 that a hybrid might put under the lowest, and up to three of those were converged too. One was passed over if it lay in another relaxed film, or if its own or a neighbour's undoing showed a gain in r²SCAN, or by that fit one of over half its depth in a hybrid. No value is the fit's. It also picked saddles to converge, where their assumed heights made a hybrid's way across seem too low or too high. A step's free energy is never taken as lower than that of either end. Where unconverged minima more than halved D in that way, the weightiest were converged too. A missed hop would make D too low, and a missed deeper site too high. A real film also has rarer and deeper sites than one cell, and other defects that trap, so fewer defects should move more slowly there. A formation energy has the Fermi level at the same method's conduction edge, with the atoms at rest, counts O from ½O₂ and H from ½H₂, and has Kumagai and Oba's correction for a charge's images, as the mean over the cell's converged structures at that charge. The level is the Fermi level at which the lowest forms that were found at the two charges tie, wherever they lie in the cell. It's counted from that edge, so one in the gap is negative. D at the edge is for the Fermi level at the conduction edge, if the proton freely becomes the cell's lowest hydride or, where that was searched, its lowest hydroxyl beside two trapped electrons, which are assumed not to move. It counts H's own three modes in each. A hydride can in fact hop, which may raise it by several decades where the (+1/−1) level is in the gap, while a lower form at −1 would lower it. In, Ga and Zn count as bonded to O within 2.65, 2.35 and 2.5 Å, and to H within 2.45, 2.2 and 2.25. A bond to O is broken or made if it passes that by 0.15 Å on both sides.", "film's_making": "The film is modelled by 7 cubic, periodic and stoichiometric cells of 180 atoms, with no surface and no hydrogen of their own. A learned potential cooled each from a melt, at 30 K/ps from 1,900 to 700 K, at no pressure. Most compositions were cooled more slowly, but those like this one then tend to crystallise. 5 more of this film's cells were dropped for beginning to crystallise. r²SCAN relaxed the cells to zero pressure, though a cube keeps a shear stress of about 1 GPa, and aged them: it put a vacancy (neutral, and +2) or a proton at each O, or a hydride beside each metal atom, relaxed, undid that and relaxed again, and kept any form that was over 0.04 eV lower with no O–O or metal–metal bond. A wider search can still find lower ones. A sputtered or ALD film isn't made so, and its structure may differ.", "known_errors": "In six cells of different compositions, r²SCAN's search went on with more starts at every O and about 70% more hops, but within its limits on which minima it pairs. That moved the barrier by at most 0.04 eV (3%), and D at 300 °C by at most 0.4 of a decade. An anneal by a learned potential, of 32 ps at up to 900 K, then led to a deeper site in two, by 0.12 and 0.18 eV (9 and 15% of the barrier, and about a decade in D), or in all six, by up to 0.5, if changes that span the cell count. In 14 cells the lowest site and the two weightiest saddles were converged again in a cell eight times as large, in r²SCAN at the lower cutoff and with no new search. The heights of 27 saddles moved by 0.12 eV (root mean square; 9% of the mean barrier), and by up to 0.3, while 1 didn't converge. None of those cells was of lowered density. Some of a site's depth in a hybrid may be a gain of the film's that r²SCAN lacks. The remaining tests were of single hops in such films. At the full cutoff and with opposite finite differences, 12 hops' r²SCAN prefactors moved by 0.08 of a decade (root mean square; 20%), but the harmonic approximation itself wasn't tested. At the same structures, 31 r²SCAN barriers differed in VASP by 0.05 eV (root mean square; 6%). Against the RPA at the same structures, 36 barriers of defects with H were on average 12% lower in r²SCAN, and 7 to 8% in HSE06 and DD-PBE0, while HISS's scattered by 12%. For 24 of bare vacancies, the root mean square difference was 5% in HSE06 and DD-PBE0, 10% in r²SCAN and 14% in HISS.", "lab_check": "For H⁺ in crystalline In₂O₃, HSE06's diffusivity at 450 °C was 6 times the measured one, within our bar of 30 times, but its activation energy was 44% (0.21 eV) too high, which misses our bar of 25%. In amorphous InGaZnO₄, HSE06's diffusivity (a geometric mean of eight cells) was off from four measured ones by a factor of 12 (from the logarithms' root mean square), within the bar of 30, being about 12 times too low at 100 °C and 19 times too high at 400. Its activation energy was 54% (0.44 eV) over the slope through those four, which misses the bar of 25%, and the other methods' were 46 to 68% over. The search was widened after the first comparison, in which HSE06 had a factor of 14 and 61%. The four are from one study, by way of a later paper's figure, of films rich in H whose ratio we took to be 1:1:1, and don't lie on one line: deuterium's slope up to 200 °C is 0.89 eV, and H's from 300 °C is 1.29. In crystalline ZnO, where we set no bar as measured slopes disagree, HSE06's diffusivity at 300 °C was about 85 times two measured ones, which traps may lower. Models of films' anneals and transistors' drift that were built on like calculations have missed their tests against measurements.", "cell": {"name": "cell 5", "atoms": "In72 O108", "side_Å": 13.43, "film's_density_g/cm³": 6.77, "defects_per_cm³": "4e+20"}, "search": "480 relaxations and 386 tried hops (26 of them in the last stage) gave 328 minima and 302 saddles that were kept. Of those, 6 sites and 16 tops were converged at 540 eV and kept, which in r²SCAN at 300 °C have 97% of the defect's time and 49% of the resistance. The main ones are given.", "lowest_sites": [{"site": "O 160 (In4)", "hydrogen": [{"nearest_O_Å": 0.986, "next_O_Å": 1.86, "between_those_O_Å": 2.84, "nearest_O's_metals": "In at 2.19 Å (6 O), In at 2.23 Å (6 O)", "Bader_charge_e": 0.61}], "film's_change": {"furthest_move": "O by 1.50 Å", "move_over_0.5_Å": "3 O and 3 In", "bonds_broken": "10 In–O", "bonds_made": "6 In–O"}, "over_the_lowest_eV": {"r²SCAN": 0.0, "HSE06": 0.0, "DD-PBE0": 0.0, "HISS": 0.06, "HSE06, relaxed": 0.02}, "share_of_the_defect's_time_in_r²SCAN": {"100 °C": "15%", "400 °C": "9%"}}, {"site": "O 118 (In3)", "hydrogen": [{"nearest_O_Å": 0.981, "next_O_Å": 1.99, "between_those_O_Å": 2.94, "nearest_O's_metals": "In at 2.20 Å (6 O), In at 2.20 Å (6 O), In at 2.33 Å (5 O)", "Bader_charge_e": 0.61}], "film's_change": {"furthest_move": "In by 0.37 Å", "bonds_broken": "1 In–O", "bonds_made": "1 In–O"}, "over_the_lowest_eV": {"r²SCAN": 0.02, "HSE06": 0.16, "DD-PBE0": 0.15, "HISS": 0.34, "HSE06, relaxed": 0.14}, "share_of_the_defect's_time_in_r²SCAN": {"100 °C": "54%", "400 °C": "43%"}}, {"site": "O 162 (In3)", "hydrogen": [{"nearest_O_Å": 0.988, "next_O_Å": 1.84, "between_those_O_Å": 2.82, "nearest_O's_metals": "In at 2.11 Å (5 O), In at 2.18 Å (6 O)", "Bader_charge_e": 0.6}], "film's_change": {"furthest_move": "O by 0.50 Å", "bonds_made": "1 In–O"}, "over_the_lowest_eV": {"r²SCAN": 0.04, "HSE06": 0.0, "DD-PBE0": 0.0, "HISS": 0.0, "HSE06, relaxed": 0.0}, "share_of_the_defect's_time_in_r²SCAN": {"100 °C": "4%", "400 °C": "6%"}}], "lowest_way_across_in_r²SCAN": {"steps": 26, "sites": "O 101 (In3), O 134 (In4), O 88 (In4), O 153 (In4), O 141 (In4), O 100 (In3), O 140 (In3), O 111 (In3), O 179 (In3), O 156 (In4), O 130 (In3), O 172 (In4), O 135 (In4), O 145 (In4), O 101 (In3)"}, "limiting_steps": [{"step": "the proton turns on its O", "top": "a saddle", "sites": ["In4"], "H_moves_Å": 2.32, "film's_change": {"furthest_move": "O by 1.42 Å", "move_over_0.5_Å": "1 O"}, "hydrogen": [{"nearest_O_Å": 0.974, "next_O_Å": 1.95, "between_those_O_Å": 2.74, "nearest_O's_metals": "In at 2.08 Å (5 O), In at 2.17 Å (6 O)", "Bader_charge_e": 0.56}], "atoms_within_3.5_Å_of_the_moving_H_xyz": "H 0.00 0.00 0.00; O -0.10 -0.46 0.85; O 1.46 0.72 -1.07; In 2.04 -0.68 0.57; O -1.94 -0.07 -1.12; In -1.96 0.43 1.14; In -0.04 0.27 -2.45; O 0.93 -1.67 -2.41; O -1.48 2.45 1.28; O 1.64 -2.81 0.92; O 3.20 1.00 1.02", "imaginary_wavenumber_cm⁻¹": 268, "over_the_lowest_site_eV": {"r²SCAN": 1.14, "HSE06": 1.0, "DD-PBE0": 1.01, "HISS": 0.89, "HSE06, relaxed": 1.0}, "prefactor_from_r²SCAN's_lowest_site_THz": {"100 °C": 0.6, "200 °C": 0.76, "300 °C": 0.87, "400 °C": 0.95}, "share_of_the_network's_resistance_in_r²SCAN": {"100 °C": "10%", "400 °C": "2%"}}, {"step": "the proton moves to another O", "top": "a saddle", "sites": ["In4", "In3"], "H_moves_Å": 3.57, "film's_change": {"furthest_move": "O by 0.49 Å", "bonds_broken": "1 In–O", "bonds_made": "1 In–O"}, "hydrogen": [{"nearest_O_Å": 1.101, "next_O_Å": 1.4, "between_those_O_Å": 2.46, "nearest_O's_metals": "In at 2.13 Å (5 O), In at 2.16 Å (6 O), In at 2.52 Å (6 O)", "Bader_charge_e": 0.59}], "atoms_within_3.5_Å_of_the_moving_H_xyz": "H 0.00 0.00 0.00; O -0.78 -0.75 -0.20; O 1.28 0.56 0.16; In 1.08 -1.53 -0.87; In -2.00 0.02 1.41; In 0.69 2.58 0.53; O -1.35 2.08 1.40; O 1.36 -0.37 -2.54; O 2.01 -2.32 0.78; In -0.18 0.96 -3.11; O 1.17 2.44 -2.00; In 2.91 1.45 -1.19; O -2.09 1.37 -2.40", "imaginary_wavenumber_cm⁻¹": 303, "over_the_lowest_site_eV": {"r²SCAN": 1.41, "HSE06": 1.5, "DD-PBE0": 1.5, "HISS": 1.71, "HSE06, relaxed": 1.46}, "prefactor_from_r²SCAN's_lowest_site_THz": {"100 °C": 700.0, "200 °C": 370.0, "300 °C": 250.0, "400 °C": 190.0}, "share_of_the_network's_resistance_in_r²SCAN": {"100 °C": "6%", "400 °C": "9%"}}, {"step": "the proton turns on its O", "top": "a saddle", "sites": ["In3"], "H_moves_Å": 2.18, "film's_change": {"furthest_move": "O by 0.51 Å", "move_over_0.5_Å": "1 O"}, "hydrogen": [{"nearest_O_Å": 0.963, "next_O_Å": 2.3, "between_those_O_Å": 2.93, "nearest_O's_metals": "In at 2.18 Å (6 O), In at 2.29 Å (6 O), In at 2.42 Å (6 O)", "Bader_charge_e": 0.53}], "atoms_within_3.5_Å_of_the_moving_H_xyz": "H 0.00 0.00 0.00; O 0.73 -0.12 0.61; O -0.19 1.86 -1.34; In 0.67 2.16 0.74; In 1.85 -1.43 -0.73; In -2.04 1.14 -0.77; O -2.49 -0.39 0.65; In -1.57 -2.11 -0.12; O -0.01 -2.28 -1.55; O -1.43 2.08 1.31; O -2.38 -0.85 -1.89; O 2.43 0.07 -2.19; In 2.71 0.28 1.95; O -1.11 -2.54 1.93; O 2.76 1.96 0.46", "imaginary_wavenumber_cm⁻¹": 551, "over_the_lowest_site_eV": {"r²SCAN": 1.32, "HSE06": 1.39, "DD-PBE0": 1.38, "HISS": 1.53, "HSE06, relaxed": 1.35}, "prefactor_from_r²SCAN's_lowest_site_THz": {"100 °C": 260.0, "200 °C": 230.0, "300 °C": 220.0, "400 °C": 220.0}, "share_of_the_network's_resistance_in_r²SCAN": {"100 °C": "9%", "400 °C": "4%"}, "sets_the_barrier_in": ["r²SCAN", "HSE06", "DD-PBE0", "HSE06, relaxed"]}, {"step": "the proton moves to another O", "top": "a saddle", "sites": ["In4", "In3"], "H_moves_Å": 2.19, "film's_change": {"furthest_move": "O by 0.53 Å", "move_over_0.5_Å": "1 O", "bonds_broken": "1 In–O", "bonds_made": "1 In–O"}, "hydrogen": [{"nearest_O_Å": 1.222, "next_O_Å": 1.25, "between_those_O_Å": 2.43, "nearest_O's_metals": "In at 2.08 Å (5 O), In at 2.43 Å (6 O), In at 2.47 Å (6 O)", "Bader_charge_e": 0.58}], "atoms_within_3.5_Å_of_the_moving_H_xyz": "H 0.00 0.00 0.00; O -0.49 0.92 -0.64; O 0.27 -0.71 0.99; In 0.31 1.40 1.65; In -2.38 0.35 0.03; In 1.48 -2.13 -0.02; O 2.11 -0.66 -1.50; O 2.40 1.24 1.22; In 0.83 0.39 -2.90; O -1.81 1.33 2.05; O -0.32 -3.08 -0.87; In -1.74 -2.71 0.66; O 1.60 2.12 -1.94; O -2.66 -1.57 -1.15; In 3.12 1.11 -0.78; O -2.92 -1.16 1.41; O -0.28 3.29 1.00; In -0.07 3.23 -1.28", "over_the_lowest_site_eV": {"r²SCAN": 1.31, "HSE06": 1.38, "DD-PBE0": 1.38, "HISS": 1.57, "HSE06, relaxed": 1.33}, "share_of_the_network's_resistance_in_r²SCAN": {"100 °C": "1%", "400 °C": "2%"}, "sets_the_barrier_in": ["HISS"]}], "long-range_barrier_eV": {"r²SCAN": 1.31, "HSE06": 1.39, "DD-PBE0": 1.38, "HISS": 1.57, "HSE06, relaxed": 1.35}, "its_range_across_methods": {"eV": 0.26, "percent_of_their_mean": 19}, "that_barrier_plus_the_lowest_site's_formation_energy_eV": {"r²SCAN": -0.42, "HSE06": -0.32, "DD-PBE0": -0.04, "HISS": 0.07, "HSE06, relaxed": -0.27}, "level_(+1/−1)_between_the_lowest_forms,_with_H⁻_alone_at_−1,_from_the_conduction_edge_eV": {"r²SCAN": 1.52, "HSE06": 1.39, "DD-PBE0": 1.11, "HISS": 0.99, "HSE06, relaxed": 1.35}, "that_level_with_the_lower_of_H⁻_and_a_hydroxyl_beside_two_trapped_electrons_eV": {"r²SCAN": 1.18, "HSE06": 1.0, "DD-PBE0": 0.73, "HISS": 0.65, "HSE06, relaxed": 0.94}, "methods_agree_on_that_one's_sign": true, "note_on_it": "In r²SCAN it rests on a shallow trap, whose electrons the band may take in a larger cell.", "diffusivity": {"100 °C": {"log10_of_D_in_cm²/s": {"r²SCAN": -18.2, "HSE06": -18.6, "DD-PBE0": -18.6, "HISS": -20.3, "HSE06, relaxed": -18.3}, "range_in_decades": 2.1, "log10_of_D_at_the_edge": "the same", "proton's_over_deuteron's_in_r²SCAN": 2.1}, "200 °C": {"log10_of_D_in_cm²/s": {"r²SCAN": -14.7, "HSE06": -14.9, "DD-PBE0": -14.9, "HISS": -16.2, "HSE06, relaxed": -14.7}, "range_in_decades": 1.5, "log10_of_D_at_the_edge": "the same", "proton's_over_deuteron's_in_r²SCAN": 1.8}, "300 °C": {"log10_of_D_in_cm²/s": {"r²SCAN": -12.4, "HSE06": -12.5, "DD-PBE0": -12.5, "HISS": -13.5, "HSE06, relaxed": -12.3}, "range_in_decades": 1.2, "log10_of_D_at_the_edge": "the same", "proton's_over_deuteron's_in_r²SCAN": 1.6}, "400 °C": {"log10_of_D_in_cm²/s": {"r²SCAN": -10.8, "HSE06": -10.8, "DD-PBE0": -10.9, "HISS": -11.6, "HSE06, relaxed": -10.7}, "range_in_decades": 0.9, "log10_of_D_at_the_edge": "the same", "proton's_over_deuteron's_in_r²SCAN": 1.5}}, "Arrhenius_fit_of_D": {"activation_energy_eV": {"r²SCAN": 1.24, "HSE06": 1.29, "DD-PBE0": 1.29, "HISS": 1.45, "HSE06, relaxed": 1.27}, "log10_of_D0_in_cm²/s": {"r²SCAN": -1.5, "HSE06": -1.2, "DD-PBE0": -1.2, "HISS": -0.8, "HSE06, relaxed": -1.2}}, "notes": ["The defect was undone at 82 minima of charge +1, and the film gained under 0.05 eV at each.", "At 1 of these sites and saddles the modes failed, or didn't suit a minimum or a saddle, so the others' stand in.", "The last stage ended with some hops still worth trying."], "run_times": ["rough r²SCAN relaxations of a search, in our DFT code, 80 runs (180 atoms): 51 to 264 s each on 4 vCPUs (AMD EPYC).", "rough r²SCAN searches for saddles, from guesses or nudged elastic bands, with their descents, in our DFT code, 120 runs (181 atoms): 940 to 4,104 s each on 4 vCPUs (AMD EPYC).", "rough r²SCAN searches for saddles, from guesses or nudged elastic bands, with their descents, in our DFT code, 26 runs (181 atoms): 92 to 593 s each on 8 vCPUs (AMD EPYC, Intel Xeon).", "rough r²SCAN relaxations of a search, in our DFT code, 8 runs (180 atoms): 38 to 101 s each on 8 vCPUs (AMD EPYC, Intel Xeon).", "r²SCAN relaxation and single point, in our DFT code, 5 runs (181 atoms): 12 to 20 s each on one H200.", "single points in HSE06, DD-PBE0, HISS, with the search for lower states, in our DFT code, 17 runs (181 atoms): 41 to 60 s each on one H200.", "HSE06 relaxation and single point, in our DFT code, 5 runs (181 atoms): 23 to 27 s each on one H200.", "the whole cell's rough r²SCAN force constants, by finite differences, in our DFT code, 17 runs (181 atoms): 146 to 198 s each on one H200.", "r²SCAN saddle search and single point, in our DFT code, 12 runs (181 atoms): 13 to 19 s each on one H200.", "HSE06 saddle search and single point, in our DFT code, 12 runs (181 atoms): 30 to 49 s each on one H200.", "the molecule H₂ in each method, in our DFT code (2 atoms): 69 s on one H200.", "r²SCAN relaxation and single point, in our DFT code (181 atoms): 197 s on 8 vCPUs (AMD EPYC).", "single points in HSE06, DD-PBE0, HISS, with the search for lower states, in our DFT code, 5 runs (181 atoms): 42 to 46 s each on one H100.", "HSE06 relaxation and single point, in our DFT code (181 atoms): 30 s on one H100.", "the whole cell's rough r²SCAN force constants, by finite differences, in our DFT code, 5 runs (181 atoms): 165 to 203 s each on one H100.", "r²SCAN saddle search and single point, in our DFT code, 4 runs (181 atoms): 238 to 343 s each on 8 vCPUs (AMD EPYC, Intel Xeon).", "HSE06 saddle search and single point, in our DFT code, 4 runs (181 atoms): 34 to 37 s each on one H100."]}